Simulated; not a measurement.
{"material": "amorphous Ga₀.₉Zr₀.₁O₁.₅₅ on monolayer WS₂", "family": "amorphous insulators on monolayer channels", "design": {"channel": "WS2", "host": "Ga", "guest": "Zr", "share": 0.1, "nitrogen": 0}, "what": "one periodic stack of amorphous Ga₀.₉Zr₀.₁O₁.₅₅ and monolayer WS₂, with two interfaces", "formula": "Ga46W12Zr5H8O83S24", "method": "A stack is periodic, with one perfect trigonal prismatic sheet of 12 formula units between the two faces of a film of the insulator. The film was melted and quenched alone by the learned potential PET-MAD, with every mass set to 25 u, and four hydrogens on each face, which extra anions balance (two H₂O in an oxide). Restraints kept it within 21 Å, the anions apart, and each hydrogen on an anion near its face. That potential, with D3's dispersion, laid the sheet on the film and set the stack's height. Then r²SCAN+rVV10 relaxed its atoms for up to about eight steps at Γ, and r²SCAN at one other k-point lined up the sheet and the film's middle by the potentials at their atoms. The insulator's edges are medians over 6 cells of the glass alone, which PET-MAD quenched and r²SCAN relaxed. They are from PBE0 with 1/ε∞ of exact exchange, in one snapshot of PET-MAD's zero-point and 300 K vibrations. The sheet is cut from the 2H crystal, as r²SCAN+rVV10 relaxes that. Its edges are the free sheet's in HSE06, each moved as spin–orbit coupling moves r²SCAN's. The code is our DFT code, but for the crystal, the spin–orbit shifts and the glass's ε∞, which are VASP's.", "check_against_measurements": {"summary": "This method failed its check, against 20 barriers for holes by photoemission on MoS₂ and WS₂ of one or more layers. A change of insulator was 1.31 eV off (root mean square), where 0.5 was allowed and predicting no change gives 1.28. The values were 1.0 eV off, and the worst, one each of TiO₂ and ZnO, 2.5 eV. Three changes of channel on silica were 0.95 eV off, against 0.57. Six conduction edges by internal photoemission were from 0.4 eV too low to 1.4 eV too high. These figures are from before hydrogen was tethered to the anions in the melt. The channel's gap, which the barrier for electrons subtracts, is unchecked, as are the density, the permittivity and the bonds.", "properties": {}}, "caveats": ["The barriers rest on the dipoles of the film's faces, which the potential and the assumed amount of hydrogen set, and the standard errors leave that out. The potential feels no long-range field, and nothing keeps a film unpolarised. So a stack's barriers are for the film's middle, between faces whose own can differ by 2 eV. An insulator that is grown on a sheet may meet it quite differently, and its screening of the sheet's gap isn't included.", "A stack has a gap if r²SCAN gives it over 0.3 eV at its one k-point. The others are averaged in, and the mean is unsound if they are the majority.", "By our own rule, a cell is partly crystallised if its cations' strongest Bragg peak is over half a perfect crystal's. Glassy ones have 0.15 to 0.4 of it, and some lie between.", "The hybrid's gaps of these glasses can miss those of real films by about 2 eV either way. Silica's is 9.9 eV against a measured 8.9 (Afanas'ev and Stesmans, 2000).", "The quick quench leaves defects in some films, such as molecules of water, or silicon with under four anions."], "this_stack": {"electron_barrier_ev": -0.176, "hole_barrier_ev": 3.007, "r2scan_gap_at_one_k_point_ev": 1.952}, "mean_of_all_stacks": {"electron_barrier_ev": -0.029, "hole_barrier_ev": 2.863, "percent_with_a_gap": 100.0}, "partly_crystallised": false, "strongest_bragg_peak_of_the_cations": 0.204, "closest_pair_across_without_hydrogen": {"atoms": "S–O", "angstrom": 2.94}, "hydrogens_on_no_anion": 0, "oxygens_with_two_or_more_hydrogens": 0, "quench_ps": 15.0, "structure_from_learned_potential": {"lattice_angstrom": [[10.97, 0.0, 0.0], [-5.485, 9.5, 0.0], [0.0, 0.0, 25.144]], "sites_fractional": [["W", 0.1408, 0.6341, 0.0568], ["S", 0.8083, 0.3014, 0.9944], ["S", 0.806, 0.3013, 0.1183], ["W", 0.3069, 0.9675, 0.0564], ["S", 0.9751, 0.6342, 0.9944], ["S", 0.9743, 0.634, 0.1189], ["W", 0.139, 0.1319, 0.0555], ["S", 0.8077, 0.801, 0.9945], ["S", 0.8069, 0.8004, 0.1188], ["W", 0.3063, 0.4662, 0.0561], ["S", 0.9728, 0.1348, 0.9943], ["S", 0.9746, 0.1345, 0.1187], ["W", 0.4743, 0.8024, 0.0562], ["S", 0.1393, 0.4665, 0.9951], ["S", 0.1415, 0.4674, 0.119], ["W", 0.4738, 0.2998, 0.0555], ["S", 0.1402, 0.9658, 0.9937], ["S", 0.1408, 0.9678, 0.1187], ["W", 0.6415, 0.634, 0.0562], ["S", 0.3067, 0.3006, 0.9934], ["S", 0.3058, 0.297, 0.1164], ["W", 0.8076, 0.9678, 0.0567], ["S", 0.4739, 0.6344, 0.9945], ["S", 0.4744, 0.6353, 0.1172], ["W", 0.6404, 0.1346, 0.0563], ["S", 0.307, 0.801, 0.9947], ["S", 0.3079, 0.8014, 0.1188], ["W", 0.8074, 0.468, 0.0564], ["S", 0.4741, 0.1333, 0.9937], ["S", 0.4737, 0.1347, 0.1181], ["W", 0.9744, 0.8006, 0.0566], ["S", 0.6413, 0.4679, 0.9939], ["S", 0.6389, 0.4662, 0.1183], ["W", 0.9736, 0.3006, 0.0571], ["S", 0.6411, 0.9681, 0.9944], ["S", 0.6407, 0.969, 0.1186], ["O", 0.5932, 0.6686, 0.5675], ["O", 0.2505, 0.1511, 0.4564], ["O", 0.8009, 0.9472, 0.6082], ["Ga", 0.989, 0.3082, 0.7462], ["Ga", 0.3316, 0.4179, 0.6966], ["O", 0.4976, 0.1914, 0.3364], ["Ga", 0.6755, 0.8789, 0.5485], ["O", 0.6659, 0.3469, 0.7238], ["O", 0.9465, 0.9259, 0.4445], ["Ga", 0.0541, 0.1971, 0.6457], ["O", 0.1233, 0.5544, 0.2553], ["Ga", 0.1135, 0.033, 0.4112], ["O", 0.0871, 0.7585, 0.8492], ["O", 0.1396, 0.5687, 0.4349], ["Ga", 0.3556, 0.3113, 0.266], ["O", 0.9779, 0.4722, 0.7503], ["O", 0.6786, 0.436, 0.5474], ["Zr", 0.8824, 0.839, 0.6423], ["O", 0.5371, 0.8916, 0.7192], ["O", 0.3105, 0.852, 0.6021], ["O", 0.9099, 0.2864, 0.2298], ["O", 0.2888, 0.904, 0.2774], ["Ga", 0.6528, 0.3325, 0.2839], ["O", 0.7681, 0.278, 0.3243], ["O", 0.5774, 0.1945, 0.2335], ["Ga", 0.9124, 0.6706, 0.3078], ["Ga", 0.7414, 0.1011, 0.3465], ["Ga", 0.9428, 0.2237, 0.5332], ["Ga", 0.7981, 0.5776, 0.4239], ["O", 0.5435, 0.4297, 0.2858], ["O", 0.8683, 0.4363, 0.6336], ["Ga", 0.4728, 0.056, 0.2818], ["O", 0.2509, 0.5466, 0.5774], ["Ga", 0.5409, 0.7919, 0.3114], ["O", 0.8938, 0.1199, 0.2971], ["O", 0.4303, 0.1233, 0.7902], ["Ga", 0.3551, 0.7066, 0.6195], ["O", 0.4933, 0.638, 0.3554], ["O", 0.7062, 0.805, 0.2777], ["Ga", 0.329, 0.5859, 0.4011], ["O", 0.0856, 0.8694, 0.6493], ["O", 0.5776, 0.9742, 0.3065], ["O", 0.847, 0.3148, 0.5068], ["O", 0.5138, 0.2158, 0.4684], ["O", 0.404, 0.4077, 0.5096], ["O", 0.0965, 0.3492, 0.4935], ["O", 0.624, 0.1174, 0.6407], ["Ga", 0.2347, 0.7203, 0.2964], ["Ga", 0.4848, 0.0131, 0.5915], ["O", 0.1792, 0.6143, 0.6592], ["Ga", 0.8074, 0.4729, 0.7708], ["O", 0.0256, 0.6193, 0.5693], ["Ga", 0.5701, 0.587, 0.6346], ["Ga", 0.4693, 0.7165, 0.7461], ["O", 0.9484, 0.041, 0.6913], ["O", 0.6308, 0.8725, 0.475], ["Ga", 0.0241, 0.8172, 0.7944], ["Ga", 0.9454, 0.4125, 0.287], ["Zr", 0.9657, 0.3808, 0.4325], ["Ga", 0.6617, 0.2691, 0.5161], ["O", 0.7729, 0.6363, 0.3575], ["Ga", 0.9981, 0.0555, 0.766], ["O", 0.7252, 0.8015, 0.6974], ["O", 0.2639, 0.6251, 0.8944], ["O", 0.5649, 0.6684, 0.7903], ["Zr", 0.2597, 0.7465, 0.8387], ["O", 0.739, 0.6562, 0.4746], ["O", 0.8982, 0.7618, 0.5672], ["Ga", 0.1776, 0.9824, 0.303], ["O", 0.7577, 0.4075, 0.8368], ["Ga", 0.3395, 0.2049, 0.6157], ["O", 0.3516, 0.916, 0.4622], ["O", 0.2713, 0.128, 0.2573], ["Ga", 0.8798, 0.9474, 0.3157], ["O", 0.9863, 0.2869, 0.6023], ["O", 0.3995, 0.3652, 0.7499], ["O", 0.1391, 0.345, 0.6955], ["Ga", 0.1316, 0.8138, 0.5824], ["O", 0.924, 0.1825, 0.4109], ["O", 0.3646, 0.1239, 0.68], ["Ga", 0.8182, 0.9935, 0.4417], ["O", 0.3644, 0.4434, 0.2113], ["O", 0.2259, 0.3593, 0.2926], ["Zr", 0.7018, 0.9856, 0.6745], ["O", 0.8556, 0.0409, 0.5161], ["O", 0.1934, 0.9434, 0.3761], ["Zr", 0.181, 0.7647, 0.4134], ["O", 0.0093, 0.2069, 0.7963], ["O", 0.7496, 0.6143, 0.6447], ["O", 0.5413, 0.4141, 0.4044], ["Ga", 0.5779, 0.5345, 0.3473], ["O", 0.7546, 0.9329, 0.3701], ["Ga", 0.834, 0.5571, 0.5899], ["O", 0.391, 0.703, 0.2632], ["O", 0.1443, 0.9109, 0.5203], ["Ga", 0.3282, 0.0617, 0.4969], ["Ga", 0.47, 0.2514, 0.7382], ["O", 0.4319, 0.9211, 0.8442], ["Ga", 0.9471, 0.8051, 0.4959], ["O", 0.1578, 0.151, 0.6052], ["Ga", 0.744, 0.2866, 0.6719], ["O", 0.4343, 0.615, 0.676], ["O", 0.0782, 0.0932, 0.3484], ["O", 0.405, 0.1281, 0.5667], ["Ga", 0.2134, 0.9598, 0.7054], ["O", 0.1714, 0.8013, 0.7468], ["O", 0.8584, 0.6596, 0.7606], ["O", 0.6418, 0.1013, 0.4108], ["O", 0.827, 0.1953, 0.7062], ["O", 0.98, 0.8605, 0.2899], ["Ga", 0.5923, 0.5423, 0.5175], ["O", 0.2572, 0.3847, 0.3987], ["Ga", 0.2771, 0.4881, 0.5122], ["Ga", 0.5408, 0.974, 0.4637], ["O", 0.8896, 0.8855, 0.8017], ["Ga", 0.2669, 0.5142, 0.2507], ["O", 0.2848, 0.6406, 0.7717], ["O", 0.9846, 0.6974, 0.4462], ["O", 0.5975, 0.0727, 0.5305], ["O", 0.5414, 0.8621, 0.6049], ["O", 0.3231, 0.7359, 0.3647], ["O", 0.0698, 0.6825, 0.3384], ["Ga", 0.0974, 0.2729, 0.3496], ["O", 0.3954, 0.6255, 0.4682], ["Ga", 0.0588, 0.4876, 0.6066], ["O", 0.8355, 0.5029, 0.2709], ["Ga", 0.3704, 0.3378, 0.4397], ["O", 0.7829, 0.4041, 0.4202], ["Ga", 0.1435, 0.6291, 0.7269], ["O", 0.0357, 0.4021, 0.35], ["O", 0.4282, 0.3944, 0.6364], ["Ga", 0.739, 0.7386, 0.7667], ["Ga", 0.5966, 0.2487, 0.3995], ["O", 0.1352, 0.0049, 0.7623], ["H", 0.4547, 0.5111, 0.1967], ["H", 0.7089, 0.8137, 0.2395], ["H", 0.8131, 0.2508, 0.2189], ["H", 0.898, 0.1759, 0.2624], ["H", 0.8187, 0.4766, 0.8623], ["H", 0.4571, 0.0084, 0.8244], ["H", 0.3573, 0.1225, 0.8117], ["H", 0.3337, 0.6014, 0.9044]]}, "structure_after_r2scan": {"lattice_angstrom": [[10.97, 0.0, 0.0], [-5.485, 9.5, 0.0], [0.0, 0.0, 25.144]], "sites_fractional": [["W", 0.0801, 0.6071, 0.0521], ["S", 0.7466, 0.2742, 0.99], ["S", 0.7464, 0.2736, 0.1149], ["W", 0.2462, 0.941, 0.0522], ["S", 0.9128, 0.6066, 0.9899], ["S", 0.914, 0.6073, 0.1148], ["W", 0.0787, 0.1061, 0.0517], ["S", 0.7465, 0.7737, 0.99], ["S", 0.7467, 0.7741, 0.115], ["W", 0.2458, 0.44, 0.0518], ["S", 0.912, 0.1071, 0.9897], ["S", 0.913, 0.1067, 0.1147], ["W", 0.4133, 0.7755, 0.0516], ["S", 0.0786, 0.4395, 0.9898], ["S", 0.0807, 0.4409, 0.1148], ["W", 0.4126, 0.2733, 0.0522], ["S", 0.0791, 0.9396, 0.9895], ["S", 0.0796, 0.9407, 0.1147], ["W", 0.5803, 0.6072, 0.0524], ["S", 0.2462, 0.2732, 0.9894], ["S", 0.2439, 0.2715, 0.1137], ["W", 0.746, 0.9405, 0.0523], ["S", 0.4145, 0.6075, 0.99], ["S", 0.4124, 0.6094, 0.1134], ["W", 0.5796, 0.1075, 0.0524], ["S", 0.2461, 0.775, 0.9895], ["S", 0.2467, 0.7743, 0.1145], ["W", 0.7467, 0.4405, 0.0526], ["S", 0.4132, 0.1074, 0.9897], ["S", 0.4127, 0.107, 0.1149], ["W", 0.9132, 0.7736, 0.0523], ["S", 0.5801, 0.4405, 0.9901], ["S", 0.5795, 0.4398, 0.1149], ["W", 0.9131, 0.2739, 0.0526], ["S", 0.5804, 0.9418, 0.9895], ["S", 0.5793, 0.9407, 0.1148], ["O", 0.6117, 0.6783, 0.569], ["O", 0.269, 0.1597, 0.4569], ["O", 0.8204, 0.958, 0.6101], ["Ga", 0.0074, 0.3189, 0.7481], ["Ga", 0.3512, 0.4288, 0.6988], ["O", 0.5102, 0.1969, 0.3387], ["Ga", 0.6951, 0.8893, 0.5503], ["O", 0.6835, 0.3573, 0.7246], ["O", 0.9637, 0.9346, 0.4464], ["Ga", 0.0719, 0.2076, 0.6483], ["O", 0.1333, 0.554, 0.2559], ["Ga", 0.1289, 0.0427, 0.4122], ["O", 0.1005, 0.765, 0.8498], ["O", 0.1563, 0.5752, 0.4344], ["Ga", 0.3692, 0.3167, 0.2666], ["O", 0.9957, 0.4825, 0.7525], ["O", 0.6959, 0.4443, 0.5491], ["Zr", 0.9015, 0.8488, 0.6435], ["O", 0.557, 0.9034, 0.7215], ["O", 0.3299, 0.8629, 0.6042], ["O", 0.9168, 0.289, 0.2306], ["O", 0.2962, 0.9052, 0.2787], ["Ga", 0.6637, 0.337, 0.2851], ["O", 0.7785, 0.2823, 0.3264], ["O", 0.5873, 0.1991, 0.235], ["Ga", 0.9246, 0.6756, 0.3086], ["Ga", 0.7478, 0.1021, 0.3453], ["Ga", 0.963, 0.2338, 0.5347], ["Ga", 0.8145, 0.5852, 0.4253], ["O", 0.5567, 0.4365, 0.287], ["O", 0.8881, 0.4473, 0.635], ["Ga", 0.4778, 0.0612, 0.2824], ["O", 0.2709, 0.5596, 0.578], ["Ga", 0.5474, 0.7946, 0.3102], ["O", 0.8996, 0.1207, 0.2968], ["O", 0.45, 0.128, 0.7916], ["Ga", 0.3741, 0.7168, 0.6209], ["O", 0.5068, 0.6449, 0.3556], ["O", 0.7161, 0.8101, 0.2792], ["Ga", 0.3439, 0.5933, 0.4014], ["O", 0.1036, 0.878, 0.651], ["O", 0.5824, 0.9765, 0.3077], ["O", 0.865, 0.3229, 0.5089], ["O", 0.532, 0.2242, 0.4693], ["O", 0.422, 0.4191, 0.5103], ["O", 0.1158, 0.3623, 0.4958], ["O", 0.6443, 0.1279, 0.6416], ["Ga", 0.244, 0.7213, 0.2957], ["Ga", 0.5037, 0.0238, 0.593], ["O", 0.1974, 0.6241, 0.6602], ["Ga", 0.8248, 0.4833, 0.7718], ["O", 0.0447, 0.6297, 0.5703], ["Ga", 0.5888, 0.5982, 0.6365], ["Ga", 0.4857, 0.7281, 0.7483], ["O", 0.9641, 0.0506, 0.6932], ["O", 0.65, 0.8823, 0.4771], ["Ga", 0.0403, 0.827, 0.7954], ["Ga", 0.9555, 0.4149, 0.2879], ["Zr", 0.9826, 0.3879, 0.4338], ["Ga", 0.6804, 0.2787, 0.5166], ["O", 0.788, 0.644, 0.3591], ["Ga", 0.0147, 0.0649, 0.7679], ["O", 0.7425, 0.8095, 0.6984], ["O", 0.2524, 0.6013, 0.8889], ["O", 0.5811, 0.6761, 0.7911], ["Zr", 0.2684, 0.7457, 0.84], ["O", 0.7578, 0.6642, 0.4768], ["O", 0.917, 0.7721, 0.5686], ["Ga", 0.1872, 0.9862, 0.3045], ["O", 0.7685, 0.414, 0.8368], ["Ga", 0.3589, 0.2151, 0.6176], ["O", 0.3678, 0.9232, 0.4628], ["O", 0.2933, 0.1332, 0.2611], ["Ga", 0.8908, 0.9526, 0.3166], ["O", 0.007, 0.2979, 0.604], ["O", 0.4166, 0.3718, 0.7517], ["O", 0.1582, 0.3556, 0.6979], ["Ga", 0.1509, 0.8242, 0.5841], ["O", 0.951, 0.1935, 0.4148], ["O", 0.384, 0.1331, 0.6818], ["Ga", 0.8371, 0.0045, 0.4433], ["O", 0.3717, 0.4397, 0.2099], ["O", 0.2391, 0.3635, 0.2934], ["Zr", 0.721, 0.9959, 0.6763], ["O", 0.8746, 0.0509, 0.518], ["O", 0.2058, 0.9496, 0.3776], ["Zr", 0.1967, 0.7721, 0.4131], ["O", 0.0272, 0.217, 0.7981], ["O", 0.7682, 0.6246, 0.6455], ["O", 0.5597, 0.4246, 0.4057], ["Ga", 0.5931, 0.5428, 0.3481], ["O", 0.7715, 0.9436, 0.3722], ["Ga", 0.8526, 0.5667, 0.591], ["O", 0.4001, 0.7035, 0.2623], ["O", 0.1634, 0.9218, 0.5223], ["Ga", 0.3466, 0.0705, 0.4976], ["Ga", 0.488, 0.2585, 0.7404], ["O", 0.4503, 0.9126, 0.8426], ["Ga", 0.9662, 0.8139, 0.4971], ["O", 0.1762, 0.1591, 0.6092], ["Ga", 0.7627, 0.2972, 0.673], ["O", 0.4524, 0.6252, 0.6777], ["O", 0.0922, 0.0997, 0.3487], ["O", 0.4227, 0.1379, 0.568], ["Ga", 0.2324, 0.9686, 0.707], ["O", 0.189, 0.8096, 0.7483], ["O", 0.876, 0.6696, 0.7607], ["O", 0.6608, 0.1086, 0.4123], ["O", 0.8456, 0.2066, 0.7078], ["O", 0.9908, 0.8655, 0.2912], ["Ga", 0.6103, 0.551, 0.5193], ["O", 0.2745, 0.3925, 0.3998], ["Ga", 0.2967, 0.501, 0.5127], ["Ga", 0.557, 0.9804, 0.4648], ["O", 0.9052, 0.8947, 0.803], ["Ga", 0.2773, 0.5147, 0.2498], ["O", 0.3001, 0.6464, 0.7721], ["O", 0.0021, 0.7047, 0.4476], ["O", 0.6133, 0.0805, 0.5313], ["O", 0.5607, 0.872, 0.607], ["O", 0.3355, 0.7411, 0.3641], ["O", 0.0818, 0.6872, 0.3391], ["Ga", 0.1144, 0.2808, 0.3519], ["O", 0.4127, 0.6377, 0.4683], ["Ga", 0.0784, 0.4981, 0.6073], ["O", 0.8469, 0.5068, 0.2729], ["Ga", 0.3888, 0.3466, 0.4407], ["O", 0.7996, 0.4113, 0.4224], ["Ga", 0.1601, 0.638, 0.7276], ["O", 0.0474, 0.4057, 0.3508], ["O", 0.4477, 0.4049, 0.6384], ["Ga", 0.7556, 0.7471, 0.7678], ["Ga", 0.6156, 0.256, 0.3999], ["O", 0.1501, 0.0127, 0.7626], ["H", 0.4607, 0.5052, 0.1938], ["H", 0.7197, 0.8142, 0.2409], ["H", 0.8216, 0.2563, 0.218], ["H", 0.9045, 0.1775, 0.262], ["H", 0.8277, 0.4773, 0.8642], ["H", 0.4791, 0.0039, 0.8258], ["H", 0.39, 0.1372, 0.8174], ["H", 0.3075, 0.5559, 0.8928]]}, "definitions": "The barrier for holes is the channel's valence edge less the insulator's, and that for electrons is the insulator's conduction edge less the channel's. By our own rule, the glass's valence edge passes over one filled level for every 20 anions, which in oxides usually puts it 0.2 to 0.7 eV under the highest, and with nitrogen can put it further. Its conduction edge passes over up to as many empty levels that are spread over fewer than ten atoms.", "run_times": ["r²SCAN and HSE06 on the channel in our DFT code, 2 runs (3 to 12 atoms): 22 to 28 s each on 16 vCPUs (AMD EPYC, Intel Xeon).", "melt, quench and vibrations of the glass with PET-MAD, 6 runs (120 atoms): 2,066 to 2,532 s each on 4 vCPUs (AMD EPYC).", "r²SCAN relaxation of the glass in our DFT code, 6 runs (120 atoms): 149 to 357 s each on 16 vCPUs (AMD EPYC, Intel Xeon).", "levels of the glass in our DFT code, once with HSE06 and twice with dielectric-dependent PBE0, 6 runs (120 atoms): 392 to 522 s each on 16 vCPUs (AMD EPYC).", "melt and quench of the film with PET-MAD, 16 runs (142 atoms): 2,165 to 2,818 s each on 4 vCPUs (AMD EPYC).", "relaxation of the sheet on the film with PET-MAD and D3, 16 runs (178 atoms): 409 to 990 s each on 4 vCPUs (AMD EPYC).", "r²SCAN+rVV10 relaxation of the stack in our DFT code, 16 runs (178 atoms): 64 to 151 s each on 16 vCPUs (AMD EPYC, Intel Xeon)."]}